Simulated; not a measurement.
{"formula": "BaMgH4", "space_group": "Cmcm", "property": "spin–orbit splittings at the band edges", "method": {"name": "r²SCAN with spin–orbit coupling", "program": "dft", "known_error": "In our tests on 11 semiconductors with no atom heavier than tellurium, r²SCAN's split-off energies were typically 5% under the measured ones (in Carrier and Wei, arXiv:cond-mat/0403409), while its gaps are usually too narrow, and its spin splittings have had only one test against measurement (Sakano et al., arXiv:1205.3005)."}, "notes": ["The bands, and so the gap, were made self-consistent with spin–orbit coupling, with no atom moved.", "The crystal has an inversion, which with time reversal keeps every level twofold, so no band's spins are split.", "Coordinates of k are in the reciprocal axes of the conventional cell.", "The remaining notes are on the crystal's structure and ground state.", "The gap in r²SCAN is typically 20 to 30% too narrow, by our tests."], "structure": {"cell": {"a": 4.17, "b": 13.681, "c": 5.68}, "sites": [["Ba", "4c", 0, 0.3629, 0.25], ["Mg", "4c", 0, 0.0961, 0.25], ["H", "4a", 0, 0, 0], ["H", "4c", 0, 0.5836, 0.25], ["H", "8f", 0, 0.1891, 0.0083]], "relaxed_in": "r²SCAN", "starting_structure": "a calculated one from the Materials Project"}, "values": {"r²SCAN_gap_without_the_coupling_eV": 2.82, "r²SCAN_gap_with_the_coupling_eV": 2.82, "valence_top_at": "zone-boundary point k = (0, 1, 0)", "conduction_bottom_at": "near k = (0.25, 1, 0)", "valence_spin_splitting_meV": 0, "valence_spin_splitting_coefficient_α_eV_Å": 0, "conduction_spin_splitting_meV": 0, "conduction_spin_splitting_coefficient_α_eV_Å": 0}, "ground_state": {"method": "r²SCAN", "program": "dft", "energy_above_hull_meV_per_atom": 5, "magnetic_order": "none"}, "notes_on_the_results": {"notes": ["Without the coupling, neither edge is a threefold level that lies clear of the other bands, so no split-off energy is given."]}, "run_times": {"this_property": ["r²SCAN+SOC single point with band energies (12 atoms, 72 k-points, with a search for the band edges over many further k-points): 10 s on 16 vCPUs (AMD EPYC)."]}}